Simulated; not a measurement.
{"formula": "AgAlSe2", "space_group": "I-42d", "property": "core-level binding energy in X-ray photoemission", "of": {"line": "Se 3d5/2"}, "method": {"name": "HSE06 without the valence electrons' spin–orbit coupling, with a core electron taken out of one atom in a supercell of 64 atoms, and the valence electrons relaxed (ΔSCF)", "program": "dft", "known_error": "In our tests without moments, this calculation in HSE06 put 15 measured lines of elements past Ti too low by 0.4 to 2.8 eV, so only differences between one element's crystals should be set against measurements."}, "notes": ["The hole leaves the supercell charged. The DFT code adds 0.29 eV for its periodic images, with the electrons' permittivity of 5.9 to 6.2 that it gives in r²SCAN.", "Counted from the valence band's top, an energy tells as much of that top as of the atom's charge, and a spectrum that is counted from the Fermi level would lie higher.", "The energies are the calculation's own, with no measured line to set their scale. In the supercell, the DFT code's search for a lower state of the electrons was off. Satellites, vibrations and surfaces are left out.", "The remaining notes are on the crystal's structure and ground state.", "r²SCAN puts Cu's and Ag's filled d levels too high, so such a compound's gap is typically 0.6 to 1.1 eV too narrow, and can close."], "values": {"binding_energy_from_the_valence_band_top_eV": 52.72, "counted_from": "the valence band's top"}, "structure": {"cell": {"a": 6, "c": 10.939}, "sites": [["Ag", "4a", 0, 0, 0], ["Al", "4b", 0, 0, 0.5], ["Se", "8d", 0.2876, 0.25, 0.125]], "relaxed_in": "r²SCAN", "starting_structure": "a measured one from the Crystallography Open Database"}, "ground_state": {"method": "r²SCAN", "program": "dft", "energy_above_hull_meV_per_atom": 0, "magnetic_order": "none"}, "notes_on_the_results": {"notes": ["The same calculation in plain r²SCAN gives 54.12 eV. Part of that difference is the core's own, and alike in all of the element's crystals."]}, "run_times": {"this_property": ["HSE06 single point (8 atoms, 72 k-points): 30 s on 16 vCPUs (Intel Xeon).", "r²SCAN DFPT permittivity and Born charges with their ground state (8 atoms, 5×5×5 k-mesh, 5×5×5 k-mesh for the density and further k-points of its own for the field's response): 20 s on 16 vCPUs (AMD EPYC).", "pydefect, image-charge correction: 2 s on 4 vCPUs (AMD EPYC).", "HSE06 ΔSCF core-level binding energy from a ground state and a spin-polarised core-hole run (64 atoms, 9 k-points): 56 min on 32 vCPUs (Intel Xeon).", "r²SCAN single point (8 atoms, 72 k-points): 7 s on 4 vCPUs (AMD EPYC).", "r²SCAN ΔSCF core-level binding energy from a ground state and a spin-polarised core-hole run (64 atoms, 9 k-points): 3.2 min on 16 vCPUs (AMD EPYC).", "Together these used 31 vCPU-hours."]}}